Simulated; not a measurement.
{"formula": "LaNi2RhGa4", "space_group": "R-3m", "property": "electric field gradients and quadrupole couplings", "method": {"name": "r²SCAN", "program": "our DFT code", "known_error": "In our tests on 74 crystals, 83 quadrupole couplings of various elements lay typically 10% from the measured ones, and within 25% four times in five, though small ones can be far off."}, "notes": ["The gradients are for atoms at rest. Vzz is the tensor's principal value of largest size. A coupling is the size of eQVzz/h, for the isotope's tabulated quadrupole moment Q (Stone, IAEA, INDC(NDS)-0833, 2021). A site's number counts its element's sites in the structure's order.", "The gradient at Ni is less sure than the known error says. In our repeats of gradients over 0.3 × 10²¹ V/m² that passed our other checks, our DFT code's and VASP's sizes differed by over a quarter at 17 of 48 sites of Ni and 12 of 44 of Ir, against 4% of all others."], "caution": "Some of these results are doubtful; see the notes after them.", "structure": {"cell": {"a": 4.099, "c": 27.408}, "sites": [["La", "3a", 0, 0, 0], ["Ni", "6c", 0, 0, 0.2262], ["Rh", "3b", 0, 0, 0.5], ["Ga", "6c", 0, 0, 0.1306], ["Ga", "6c", 0, 0, 0.4067]], "relaxed_in": "r²SCAN", "starting_structure": "a calculated one from the Alexandria database"}, "values": {"sites": {"La": {"Vzz_1e21_V_per_m2": 3.85, "asymmetry": 0.0, "isotope": "139La", "quadrupole_coupling_size_MHz": 19.2, "highest_NQR_line_MHz": 4.11}, "Ni": {"Vzz_1e21_V_per_m2": -1.15, "asymmetry": 0.0, "isotope": "61Ni", "quadrupole_coupling_size_MHz": 4.51, "highest_NQR_line_MHz": 2.25}, "Rh": {"Vzz_1e21_V_per_m2": -0.72, "asymmetry": 0.0}, "Ga1": {"Vzz_1e21_V_per_m2": 6.58, "asymmetry": 0.0, "Vzz_axis": "along c (towards a neighbouring Ni)", "isotope": "69Ga", "quadrupole_coupling_size_MHz": 27.2, "highest_NQR_line_MHz": 13.6}, "Ga2": {"Vzz_1e21_V_per_m2": -5.92, "asymmetry": 0.0, "Vzz_axis": "along c (towards a neighbouring Rh)", "isotope": "69Ga", "quadrupole_coupling_size_MHz": 24.5, "highest_NQR_line_MHz": 12.2}}}, "ground_state": {"method": "r²SCAN", "program": "our DFT code", "energy_above_hull_meV_per_atom": 75, "magnetic_order": "none"}, "notes_on_the_results": {"notes": ["By Löwdin's projections, Ga1's p orbital along the axis of Vzz holds 0.69 electrons, and the two across it 0.80 each on average; Ga2's p orbital along the axis of Vzz holds 0.85 electrons, and the two across it 0.75 each on average. These counts move charge from anions to cations, so they compare only between sites with like neighbours, and to about 0.03 electron. In our tests an imbalance of under 0.2 electron followed the gradient poorly.", "At La, Ni and Rh, a coarser mesh of k-points may change the gradient by up to a quarter, or by 0.04 × 10²¹ V/m² where it is small."]}, "run_times": {"this_property": ["Our DFT code, r²SCAN single point with electric field gradients, 2 runs (8 atoms): 9 s (1,728 k-points) and 17 s (3,267 k-points) on 16 vCPUs (AMD EPYC).", "Our DFT code, r²SCAN single point (8 atoms, 722 k-points): 24 s on 4 vCPUs (AMD EPYC).", "Together these used 8.5 vCPU-minutes."]}}